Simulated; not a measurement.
{"material": "amorphous SiO₂/largely crystalline HfO₂ with an oxide layer of 50% Ca and 50% Pr", "family": "dipole layers between amorphous silica and largely crystalline hafnia", "design": {"dopant": "Pr", "codopant": "Ca", "share": 50}, "added_cations_1e14_per_cm2": {"Ca": 3.63, "Pr": 3.63}, "method": "Learned potentials made this structure. NEP89 quenched the two films, and PET-MAD relaxed them, and then, with every mass set to 25 u, melted the middle of the stack at 5000 K, held it at 3200 K for 4.5 ps, cooled it to 1400 K in 9 ps and then to 100 K, and relaxed it. r²SCAN in our DFT code at 500 eV (PAW, Γ point, dipole correction) then relaxed it for up to 12 steps, towards 0.12 eV/Å. Atoms tagged 0 stayed where the potentials put them, and those tagged 2 moved as one body. The undoped stacks' and crystalline oxides' values were calculated beforehand in our DFT code, with the same PAW files. A threshold shift is the vacuum step of a blank, which is the same stack with a layer of HfO₂, less this stack's. The learned potential is poor for open 4f shells, so it melted La in place of Pr, and only the DFT relaxation tells the two apart. There Pr is trivalent, with its 4f electrons held in the core, so their levels are left out of the gap.", "check_against_measurements": "This method missed its check: for six elements, differences between mean shifts were 0.32 V off, where 0.25 was allowed and predicting no change gives 0.44. That supports a large change's direction, and not its size. The other quantities are unchecked. No measured shift was compared for Ca. No measured shift was compared for Pr.", "limits": "There is no silicon channel, gate metal or fixed charge, and the layer was put at the interface by hand. The potentials have no explicit long-range electrostatics. PET-MAD's energies favour large dipoles more than r²SCAN's do, so it probably exaggerates differences between layers. The slab's free faces can set its gap. The melt's height is fixed by an assumed volume for each oxide, which the added thickness mostly repeats.", "note": "This is one small glass. Its step scatters from glass to glass by 0.6 to 1.2 V, depending on the layer, so only the mean of many is a prediction. A state's shares are as our DFT code divides it among the atoms, and another division would give other shares.", "caution": "Some of these results are doubtful; see the notes after them.", "zero_of_the_shifts": "The blank only adds HfO₂ to HfO₂, which should shift nothing, yet its vacuum step lies 0.26 ± 0.05 V from that of the stack with no layer, for an unknown cause. So the zero of these shifts is unsure by about that much, and those from the blank were mostly more negative than the measured ones.", "threshold_shift_of_all_cells_V": {"mean": -0.807, "standard_error": 0.086, "cells": 125, "mean_from_the_stack_with_no_layer": -0.549}, "r2SCAN": {"vacuum_step_hafnia_less_silica_eV": -0.715, "slab_gap_eV": 3.986, "highest_filled_state_shares": {"O": 0.95, "Si": 0.02, "Hf": 0.02, "Pr": 0.01, "Ca": 0.0}, "lowest_empty_state_shares": {"O": 0.51, "Si": 0.0, "Hf": 0.48, "Pr": 0.0, "Ca": 0.0}, "threshold_shift_V": -0.713, "largest_force_left_eV_per_angstrom": 0.087, "dopants": {"Ca": {"effective_coordination_number": 4.4, "oxygen_bond_angstrom": 2.37, "share_of_its_oxygens_on_Si": 0.59, "share_of_its_oxygens_on_Hf": 0.59}, "Pr": {"effective_coordination_number": 6.02, "oxygen_bond_angstrom": 2.42, "share_of_its_oxygens_on_Si": 0.52, "share_of_its_oxygens_on_Hf": 0.57}}, "Si_O_Si_bridges": 39, "oxygens_on_one_Si": 18, "O_O_bonds": 0}, "structure_from_the_learned_potentials": {"cell_angstrom": [10.5, 10.5, 29.0], "elements": "O Si Si Si O O O Si O O O Si Si O Si O Si Si Si O Si O O Si O O O Si Si O O O O O Si O O Si O O Si O O O O Si O O Si O O O O Si O Si O O O Si Si O O Si O O O O O O O O O O O O O O O Hf O O O Hf O O O Hf O O Hf O Hf O O O O Hf O O O Hf O O Hf O O Hf Hf Hf O O O Hf O Hf O O O O O Hf Hf Hf Hf O O O Hf Hf O O Hf O O O Hf Hf Hf O Hf O O O Pr Ca Ca O O O O O O Pr Ca O O O O Ca Pr Pr", "tags": "001111000001101110010001101001100011101001111100110101001111100011011110122121111112121212212111211222211221211221212212121221111222122211212221111111111111111111", "positions_angstrom": [[3.377, 3.662, 5.826], [4.443, 4.417, 6.81], [7.025, 6.39, 9.032], [5.523, 2.748, 13.723], [8.321, 9.631, 11.458], [2.714, 7.241, 12.124], [4.053, 10.207, 8.275], [3.452, 9.07, 7.272], [10.32, 10.194, 5.639], [0.429, 7.787, 6.923], [9.6, 4.135, 7.137], [6.778, 7.139, 17.29], [4.578, 10.153, 9.829], [0.727, 4.237, 5.182], [1.815, 7.296, 13.467], [6.558, 1.505, 13.723], [1.278, 9.826, 14.671], [1.226, 7.245, 8.271], [0.24, 4.218, 8.256], [0.963, 8.745, 13.433], [5.361, 7.169, 6.754], [0.87, 9.965, 8.094], [9.397, 2.346, 5.149], [7.444, 5.082, 13.797], [0.582, 1.216, 10.066], [4.699, 8.564, 6.368], [7.748, 1.6, 10.863], [9.644, 3.925, 5.55], [10.428, 0.563, 8.77], [3.875, 8.791, 10.428], [8.946, 10.426, 9.128], [4.219, 6.012, 6.687], [7.773, 5.666, 7.782], [6.551, 6.678, 5.762], [3.654, 2.359, 11.372], [8.137, 4.381, 15.08], [10.371, 3.711, 9.763], [0.819, 9.331, 6.594], [6.364, 4.039, 13.059], [2.749, 7.837, 8.109], [1.814, 3.294, 6.029], [5.81, 8.921, 14.83], [4.174, 2.331, 12.889], [0.413, 0.69, 14.462], [8.529, 5.333, 12.623], [2.9, 7.48, 10.547], [6.019, 4.172, 6.417], [0.948, 5.666, 8.367], [7.764, 0.098, 10.28], [6.21, 10.153, 9.849], [9.992, 1.498, 7.516], [6.966, 7.798, 18.782], [1.41, 1.772, 5.618], [4.525, 4.786, 9.705], [2.364, 9.515, 6.143], [7.235, 5.285, 6.272], [7.765, 7.796, 16.202], [4.476, 3.618, 10.788], [1.3, 7.602, 9.94], [0.526, 2.623, 10.885], [7.137, 8.002, 14.686], [4.112, 3.984, 8.334], [5.928, 7.349, 8.282], [10.37, 1.303, 5.935], [6.124, 5.183, 9.747], [2.083, 2.837, 11.308], [1.483, 3.366, 7.627], [10.082, 2.736, 12.164], [3.964, 0.964, 10.6], [8.08, 6.888, 10.084], [3.619, 6.096, 10.0], [8.346, 4.826, 5.156], [5.102, 3.072, 15.224], [3.388, 5.322, 22.034], [10.387, 0.072, 22.031], [3.315, 5.422, 18.618], [6.887, 7.85, 21.844], [1.272, 1.454, 17.588], [10.39, 7.303, 18.513], [3.612, 3.883, 19.769], [5.265, 7.023, 16.747], [8.399, 0.518, 15.611], [0.564, 9.318, 16.079], [10.388, 3.848, 23.419], [5.623, 3.867, 19.731], [8.636, 2.555, 23.791], [5.359, 1.074, 20.2], [1.638, 1.185, 22.313], [9.216, 2.093, 17.941], [5.137, 7.807, 23.799], [3.388, 3.847, 23.416], [10.262, 2.88, 15.914], [5.14, 1.184, 22.313], [10.244, 4.969, 17.481], [1.529, 6.376, 20.26], [6.941, 0.262, 18.444], [3.386, 2.596, 21.83], [0.141, 8.718, 19.805], [2.006, 8.972, 19.8], [1.642, 4.995, 23.85], [3.388, 0.069, 22.028], [8.638, 6.44, 22.331], [1.637, 2.554, 23.784], [6.784, 2.832, 17.457], [6.986, 2.207, 19.383], [8.638, 10.251, 23.847], [10.389, 5.324, 22.038], [6.904, 5.568, 19.678], [10.387, 9.104, 23.426], [10.129, 0.684, 16.554], [5.107, 6.403, 20.254], [5.138, 2.554, 23.785], [10.38, 2.6, 21.832], [1.287, 3.452, 17.236], [5.138, 4.994, 23.849], [10.321, 5.463, 19.473], [10.379, 7.851, 21.845], [8.635, 7.808, 23.806], [4.626, 8.996, 19.56], [6.886, 2.598, 21.831], [7.206, 5.576, 17.633], [8.637, 1.188, 22.316], [6.41, 9.546, 19.845], [5.14, 6.436, 22.327], [6.889, 3.847, 23.419], [8.565, 1.265, 20.318], [2.13, 4.487, 15.848], [10.142, 10.297, 18.759], [4.005, 8.574, 15.891], [3.388, 9.103, 23.423], [6.89, 5.323, 22.036], [1.639, 10.25, 23.844], [10.398, 1.79, 19.587], [5.137, 10.25, 23.845], [1.635, 7.808, 23.798], [8.64, 4.996, 23.851], [8.528, 3.806, 17.013], [3.322, 7.367, 19.431], [6.888, 9.102, 23.425], [2.89, 7.927, 17.53], [1.638, 6.437, 22.327], [6.889, 0.07, 22.031], [3.386, 7.848, 21.842], [8.363, 4.024, 19.383], [3.194, 0.33, 18.762], [0.984, 7.047, 16.528], [4.303, 4.734, 16.513], [3.393, 2.844, 18.178], [8.673, 6.392, 20.296], [6.703, 6.484, 14.164], [1.64, 1.196, 20.293], [0.633, 6.203, 13.428], [0.936, 3.686, 19.365], [8.673, 0.641, 13.268], [7.876, 3.777, 11.058], [2.694, 7.244, 14.818], [4.47, 10.174, 16.954], [8.335, 8.558, 13.781], [2.861, 9.928, 14.821], [0.376, 4.028, 14.033], [9.349, 7.514, 11.953], [6.178, 0.918, 16.12]]}, "structure_after_r2SCAN": {"cell_angstrom": [10.5, 10.5, 29.0], "elements": "O Si Si Si O O O Si O O O Si Si O Si O Si Si Si O Si O O Si O O O Si Si O O O O O Si O O Si O O Si O O O O Si O O Si O O O O Si O Si O O O Si Si O O Si O O O O O O O O O O O O O O O Hf O O O Hf O O O Hf O O Hf O Hf O O O O Hf O O O Hf O O Hf O O Hf Hf Hf O O O Hf O Hf O O O O O Hf Hf Hf Hf O O O Hf Hf O O Hf O O O Hf Hf Hf O Hf O O O Pr Ca Ca O O O O O O Pr Ca O O O O Ca Pr Pr", "tags": "001111000001101110010001101001100011101001111100110101001111100011011110122121111112121212212111211222211221211221212212121221111222122211212221111111111111111111", "positions_angstrom": [[3.377, 3.662, 5.826], [4.443, 4.417, 6.81], [7.009, 6.371, 9.032], [5.276, 2.655, 13.754], [8.326, 9.538, 11.435], [2.629, 7.256, 12.156], [4.053, 10.207, 8.275], [3.452, 9.07, 7.272], [10.32, 10.194, 5.639], [0.429, 7.787, 6.923], [9.6, 4.135, 7.137], [6.431, 6.957, 17.29], [4.555, 10.129, 9.835], [0.727, 4.237, 5.182], [1.611, 7.129, 13.413], [6.293, 1.402, 13.778], [0.909, 9.606, 14.665], [1.226, 7.245, 8.271], [0.24, 4.218, 8.256], [0.645, 8.522, 13.41], [5.361, 7.169, 6.754], [0.87, 9.965, 8.094], [9.397, 2.346, 5.149], [7.156, 5.001, 13.828], [0.545, 1.211, 10.078], [4.699, 8.564, 6.368], [7.682, 1.494, 10.971], [9.644, 3.925, 5.55], [10.428, 0.563, 8.77], [3.856, 8.763, 10.436], [8.924, 10.453, 9.126], [4.219, 6.012, 6.687], [7.773, 5.666, 7.782], [6.551, 6.678, 5.762], [3.569, 2.343, 11.32], [7.865, 4.317, 15.108], [10.322, 3.698, 9.739], [0.819, 9.331, 6.594], [6.123, 3.932, 13.096], [2.749, 7.837, 8.109], [1.814, 3.294, 6.029], [5.471, 8.818, 14.882], [3.966, 2.269, 12.865], [0.023, 0.453, 14.457], [8.268, 5.259, 12.682], [2.862, 7.466, 10.576], [6.019, 4.172, 6.417], [0.948, 5.666, 8.367], [7.752, 0.033, 10.292], [6.186, 10.11, 9.866], [9.992, 1.498, 7.516], [6.566, 7.623, 18.78], [1.41, 1.772, 5.618], [4.499, 4.772, 9.722], [2.364, 9.515, 6.143], [7.235, 5.285, 6.272], [7.423, 7.624, 16.207], [4.474, 3.571, 10.776], [1.29, 7.601, 9.929], [0.462, 2.63, 10.878], [6.787, 7.89, 14.704], [4.112, 3.984, 8.334], [5.928, 7.349, 8.282], [10.37, 1.303, 5.935], [6.096, 5.17, 9.74], [2.032, 2.879, 11.201], [1.483, 3.366, 7.627], [10.007, 2.737, 12.147], [3.915, 0.946, 10.569], [8.064, 6.855, 10.085], [3.584, 6.07, 10.043], [8.346, 4.826, 5.156], [4.793, 2.958, 15.242], [2.973, 5.108, 22.036], [9.972, -0.143, 22.032], [2.905, 5.239, 18.593], [6.472, 7.635, 21.845], [0.889, 1.211, 17.618], [10.018, 7.083, 18.514], [3.234, 3.737, 19.784], [4.923, 6.844, 16.729], [8.016, 0.285, 15.672], [0.196, 9.07, 16.053], [9.973, 3.634, 23.421], [5.236, 3.657, 19.712], [8.221, 2.34, 23.792], [4.945, 0.861, 20.19], [1.222, 0.97, 22.315], [8.839, 1.894, 17.954], [4.722, 7.592, 23.801], [2.973, 3.632, 23.418], [9.894, 2.654, 15.92], [4.724, 0.97, 22.315], [9.877, 4.746, 17.504], [1.139, 6.155, 20.264], [6.513, 0.081, 18.41], [2.971, 2.381, 21.832], [-0.27, 8.501, 19.8], [1.591, 8.769, 19.772], [1.226, 4.78, 23.852], [2.972, -0.146, 22.029], [8.223, 6.226, 22.332], [1.222, 2.34, 23.786], [6.427, 2.647, 17.438], [6.596, 2.011, 19.36], [8.223, 10.037, 23.849], [9.973, 5.11, 22.04], [6.505, 5.362, 19.679], [9.972, 8.89, 23.428], [9.742, 0.443, 16.58], [4.688, 6.166, 20.248], [4.723, 2.339, 23.787], [9.965, 2.385, 21.834], [0.912, 3.214, 17.266], [4.723, 4.779, 23.851], [9.925, 5.246, 19.487], [9.964, 7.637, 21.846], [8.22, 7.594, 23.807], [4.236, 8.793, 19.566], [6.471, 2.383, 21.833], [6.872, 5.401, 17.643], [8.222, 0.973, 22.318], [6.014, 9.375, 19.83], [4.725, 6.222, 22.329], [6.474, 3.632, 23.42], [8.139, 1.023, 20.318], [1.707, 4.318, 15.881], [9.708, 10.058, 18.74], [3.653, 8.437, 15.913], [2.973, 8.888, 23.424], [6.475, 5.108, 22.037], [1.224, 10.035, 23.846], [9.986, 1.565, 19.601], [4.722, 10.035, 23.847], [1.22, 7.594, 23.799], [8.224, 4.781, 23.853], [8.176, 3.611, 17.014], [2.926, 7.181, 19.43], [6.473, 8.888, 23.427], [2.541, 7.744, 17.527], [1.223, 6.223, 22.329], [6.474, -0.145, 22.032], [2.97, 7.633, 21.844], [7.957, 3.814, 19.395], [2.83, 0.151, 18.829], [0.678, 6.816, 16.57], [3.889, 4.627, 16.469], [2.968, 2.65, 18.234], [8.272, 6.192, 20.294], [6.361, 6.38, 14.158], [1.209, 0.958, 20.308], [0.479, 6.007, 13.192], [0.522, 3.463, 19.383], [8.364, 0.45, 13.322], [7.743, 3.674, 11.103], [2.391, 7.028, 14.82], [4.046, 10.055, 16.947], [7.949, 8.469, 13.761], [2.49, 9.723, 14.803], [0.04, 3.936, 14.082], [9.151, 7.393, 12.048], [5.795, 0.77, 16.113]]}, "notes_on_the_results": {"known_limit": "Where our DFT code holds a lanthanide's 4f shell in the core, it uses pslibrary's PAW files with an added f projector. That projector was set by agreement with VASP, so a repeat in VASP isn't wholly independent. "}, "run_times": ["melt and quench of 2 cells with the learned potential PET-MAD, 64 runs (162 atoms): 2,072 to 5,404 s each on 4 vCPUs (AMD EPYC, Intel Xeon).", "r²SCAN relaxation in our DFT code, 126 runs (162 atoms): 146 to 1,388 s each on 16 vCPUs (AMD EPYC, Intel Xeon).", "HSE06 single point in our DFT code, 4 runs (162 atoms): 453 to 1,267 s each on 16 vCPUs (AMD EPYC, Intel Xeon)."]}